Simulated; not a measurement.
{"formula": "LaSiO3F", "space_group": "P-62c", "property": "Seebeck coefficient against doping and temperature", "of": {"carriers": "electrons"}, "method": {"name": "Boltzmann equation at a constant relaxation time, on HSE06's bands with spin–orbit coupling, as our own script fitted them to its levels and r²SCAN's", "program": "The DFT code and BoltzTraP2 26.3.1", "known_error": "In our only tests with gaps over 1 eV in r²SCAN, on three oxides and TiCoSb, whose gaps reach 2.2 eV, it fell short of all 14 measured coefficients, typically by a third."}, "notes": ["BoltzTraP2 interpolated the bands from 70 k-points that symmetry leaves distinct, and misses further points near the edges by about 1 meV.", "Each mass is that of one parabolic band with as many electrons and the same conductivity or Seebeck coefficient.", "The values without an axis are for grains of all orientations side by side.", "While one sign of carrier conducts, the coefficient depends on how the relaxation time changes with energy, and not on its length. The second set of values has scattering in proportion to the density of states, which in doped crystals missed measurements by more, nearly always falling short, and sometimes had the wrong sign.", "The highest power factor is sought among the dopings of 10¹⁷ to 10²¹ per cm³ that give the coefficient the carriers' own sign, and leave the Fermi level within 0.5 eV of the gap.", "Doping only moves the Fermi level in the static crystal's bands, which is crude at 10²¹ per cm³. Phonon drag and polarons are left out, and whether the crystal can be so doped or so heated isn't calculated.", "The remaining notes are on the crystal's structure and ground state.", "The gap in r²SCAN is typically 20 to 30% too narrow, by our tests."], "caution": "Some of these results are doubtful; see the notes after them.", "structure": {"cell": {"a": 7.082, "c": 10.892}, "sites": [["La", "6g", 0.3558, 0, 0], ["Si", "6h", 0.0468, 0.7751, 0.25], ["O", "6h", 0.2351, 0.0414, 0.25], ["O", "12i", 0.0772, 0.6815, 0.1232], ["F", "2a", 0, 0, 0], ["F", "4f", "1/3", "2/3", 0.5749]], "relaxed_in": "r²SCAN", "starting_structure": "a measured one from the Crystallography Open Database"}, "values": {"net_doping_per_cm3": [1e+18, 1e+19, 1e+20, 1e+21], "seebeck_coefficient_microvolt_per_K": {"300 K": [-413, -222, -74, -28], "600 K": [-517, -322, -150, -53], "900 K": [-621, -424, -237, -96]}, "seebeck_coefficient_with_scattering_by_density_of_states_microvolt_per_K": {"300 K": [-358, -170, -28, 92], "600 K": [-452, -256, -80, 54], "900 K": [-549, -352, -163, -3]}, "seebeck_coefficient_by_axis_microvolt_per_K": {"a": {"300 K": [-410, -218, -68, 21], "600 K": [-506, -310, -134, -18], "900 K": [-603, -406, -218, -71]}, "c": {"300 K": [-418, -227, -81, -53], "600 K": [-531, -336, -167, -77], "900 K": [-640, -442, -256, -115]}}, "conductivity_over_relaxation_time_1e18_per_ohm_m_s": {"300 K": [0.049, 0.48, 4.0, 12], "600 K": [0.036, 0.35, 2.8, 9.4], "900 K": [0.016, 0.15, 1.3, 6.4]}, "conductivity_over_relaxation_time_by_axis_1e18_per_ohm_m_s": {"a": {"300 K": [0.042, 0.41, 3.3, 6.2], "600 K": [0.029, 0.28, 2.2, 5.6], "900 K": [0.012, 0.12, 0.99, 4.1]}, "c": {"300 K": [0.063, 0.63, 5.6, 24], "600 K": [0.049, 0.48, 4.1, 17], "900 K": [0.023, 0.23, 2.0, 11]}}, "fermi_level_above_the_conduction_band_bottom_eV": {"300 K": [-0.06, 0.01, 0.12, 0.31], "600 K": [-0.19, -0.06, 0.08, 0.25], "900 K": [-0.39, -0.21, -0.02, 0.18]}, "conductivity_mass_in_electron_masses": {"300 K": [0.57, 0.58, 0.7, 2.3], "600 K": [0.78, 0.8, 1.0, 3.0], "900 K": [1.8, 1.8, 2.1, 4.4]}, "seebeck_mass_in_electron_masses": {"300 K": [0.54, 0.54, 0.55, 0.92], "600 K": [0.6, 0.61, 0.66, 0.9], "900 K": [0.9, 0.9, 0.95, 1.1]}, "highest_power_factor_over_relaxation_time_1e10_W_per_m_K2_s": {"300 K": 2.8, "600 K": 6.3, "900 K": 8.4}, "doping_at_that_power_factor_per_cm3": {"300 K": 3e+19, "600 K": 9e+19, "900 K": 2e+20}, "seebeck_coefficient_at_that_power_factor_microvolt_per_K": {"300 K": -140, "600 K": -159, "900 K": -176}, "gap_of_these_bands_eV": 7.34}, "ground_state": {"method": "r²SCAN", "program": "dft", "energy_above_hull_meV_per_atom": 0, "magnetic_order": "none"}, "notes_on_the_results": {"notes": ["The bands are r²SCAN's, corrected by a fit to HSE06's own levels at 48 k-points. Near the edges the fit misses a point that is left out of it by about 15 meV, on average.", "The bands have a gap of 7.34 eV, against a gap of 5.42 eV in r²SCAN with spin–orbit coupling. HSE06 places f bands only roughly, so these results would be unreliable if the narrow f bands of La lay near a band edge, which this calculation doesn't tell.", "Within 0.3 eV of their bottom, the conduction bands have minima at Γ (one valley). Near the conduction band's bottom the fit misses one of HSE06's own levels by 29 meV, so a valley there may be only the fit's, and the electrons' masses and coefficients may be well off."]}, "run_times": {"this_property": ["r²SCAN+SOC single point with band energies, 5 runs (36 atoms, 48 k-points): from 30 s (bands at 1 k-point) to 1.7 min (bands at 44 k-points) on 16 vCPUs (AMD EPYC), summing to 5.3 min.", "Gaussian-process model of a hybrid's correction to the bands, 4 runs: 2 to 3 s each on 4 vCPUs (AMD EPYC), summing to 9 s.", "HSE06+SOC single point with band energies, 7 runs (36 atoms, 18 k-points, bands at 6 k-points, light settings): 11 to 14 min each on 16 vCPUs (AMD EPYC), summing to 87 min.", "BoltzTraP2, band interpolation and Boltzmann transport (36 atoms, 100 bands, 70 irreducible k-points): 13 s on 4 vCPUs (AMD EPYC).", "BoltzTraP2, band interpolation and search for valleys (36 atoms, 100 bands, 70 irreducible k-points): 2 s on 4 vCPUs (AMD EPYC).", "Together these used 25 vCPU-hours."]}}